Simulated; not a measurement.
{"formula": "LiSr2Ge3", "space_group": "Fmmm", "property": "Bader charges", "method": {"name": "r²SCAN, with Bader's analysis of the density", "program": "our DFT code", "known_error": "In our tests on over 100 crystals, our DFT code's and VASP's mean charges of an element differed by 0.01 e in the median, and by about 0.3 e at most, in perchlorates, where our DFT code's match a calculation with all the electrons."}, "notes": ["Sites are numbered by element in the order of the structure's list, and are given only where an element's atoms differ by 0.05 e or more.", "A Bader charge is not an oxidation state: in a salt it's usually smaller, and in an alloy it also counts how the atoms share the space.", "Our own script averages the atoms' charges, and gives any maximum of the density on a bond between two like atoms of a non-metal or metalloid to those atoms.", "Electrons between the atoms, as in an electride, count as an atom's unless the density has a maximum there."], "structure": {"cell": {"a": 8.697, "b": 9.205, "c": 14.97}, "sites": [["Li", "8i", 0, 0, 0.1659], ["Sr", "8f", 0.25, 0.25, 0.25], ["Sr", "8h", 0, 0.2588, 0], ["Ge", "8i", 0, 0, 0.3341], ["Ge", "16n", 0.2497, 0, 0.0827]], "relaxed_in": "r²SCAN", "starting_structure": "a calculated one from the Materials Project"}, "values": {"mean_charges_e": {"Li": 0.83, "Sr": 1.37, "Ge": -1.19}, "charges_of_unlike_sites_e": {"Ge1": -1.27, "Ge2": -1.15}, "mean_basin_volumes_Å3": {"Li": 3.9, "Sr": 21.0, "Ge": 34.6}}, "ground_state": {"method": "r²SCAN", "program": "our DFT code", "energy_above_hull_meV_per_atom": 0, "magnetic_order": "none"}, "run_times": {"this_property": ["Our DFT code, r²SCAN single point with Bader charges (12 atoms, 288 k-points): 42 s on 4 vCPUs (AMD EPYC)."]}}